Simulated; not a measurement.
{"formula": "Mn2P3O10", "space_group": "P-1", "property": "magnetic ground state among collinear orders", "method": {"name": "r²SCAN+U (U = 1.7 eV on Mn)", "program": "dft", "known_error": "On oxides and halides with a U in our tests, it told rightly whether a magnet has a net moment or is an antiferromagnet in 158 of 184, missed measured ordered moments by 0.3 μB on average, and gave an order to 10 of 11 that really have none. Its competing phases and elements may have used any of our builds. Put on one zero, their energies agreed within 0.13 meV per atom in nine of ten, but about one magnetic run in fifty ended in another state."}, "notes": ["The moments are spins alone, and a site's is that within a sphere whose radius is about 0.4 of its atom's shortest bond.", "A label such as Mn2 counts that element's sites, in the structure's order.", "In our tests on oxides, the gap in r²SCAN with a U missed measured ones by 0.5 eV on average, and was about as often too wide as too narrow."], "caution": "Some of these results are doubtful; see the notes after them.", "structure": {"cell": {"a": 7.788, "b": 8.437, "c": 8.474, "alpha": 62.84, "beta": 70.95, "gamma": 72.27}, "sites": [["Mn", "2i", 0.0164, 0.2117, 0.2359], ["Mn", "2i", 0.48, 0.7411, 0.7995], ["P", "2i", 0.1887, 0.1017, 0.5668], ["P", "2i", 0.2262, 0.1051, 0.8894], ["P", "2i", 0.2949, 0.4064, 0.9059], ["O", "2i", 0.0273, 0.1809, 0.4743], ["O", "2i", 0.0732, 0.1196, 0.0495], ["O", "2i", 0.1269, 0.1743, 0.7271], ["O", "2i", 0.1332, 0.5369, 0.8329], ["O", "2i", 0.207, 0.8917, 0.6629], ["O", "2i", 0.2466, 0.3024, 0.1183], ["O", "2i", 0.3501, 0.2515, 0.8278], ["O", "2i", 0.3505, 0.9268, 0.9138], ["O", "2i", 0.3687, 0.1576, 0.455], ["O", "2i", 0.4666, 0.4795, 0.8585]], "relaxed_in": "r²SCAN+U (U = 1.7 eV on Mn)", "starting_structure": "a calculated one from the Materials Project"}, "values": {"magnetic_order": "ferromagnetic", "kind_of_order_is_decided_in_this_method": true, "net_moment_μB_per_formula_unit": 9.0, "magnetisation_T": 0.46, "site_moments_μB": {"Mn2": 4.1, "Mn1": 3.41, "O4": 0.05}, "list_of_orders_from_another_structure_or_filling": [{"order": "parallel spins", "energy_meV_per_magnetic_atom": 0}, {"order": "spins opposed in none of the Mn–Mn pairs at 3.81 Å, none at 4.29 Å and all at 6.31 Å", "energy_meV_per_magnetic_atom": 2.4}, {"order": "spins opposed in none of the Mn–Mn pairs at 3.81 Å, half at 4.29 Å and none at 6.31 Å", "energy_meV_per_magnetic_atom": 2.9}, {"order": "spins opposed in none of the Mn–Mn pairs at 3.81 Å, all at 4.29 Å and none at 6.31 Å", "energy_meV_per_magnetic_atom": 4.7}, {"order": "spins opposed in all of the Mn–Mn pairs at 3.81 Å, all at 4.29 Å and none at 6.31 Å", "energy_meV_per_magnetic_atom": 109}]}, "ground_state": {"method": "r²SCAN+U", "program": "dft", "energy_above_hull_meV_per_atom": 43}, "notes_on_the_results": {"notes": ["By their coarse meshes of k-points, the list's energies can be several meV off.", "The runs in the list of orders had another structure, spin state or filling of the orbitals than the ground state, so their energies don't measure the coupling of its spins.", "The crystal's relaxation began in space group C2/c with 30 atoms in the primitive cell, and didn't keep that symmetry.", "This is the lowest state found from 17 collinear starts. The list's distances and energies, per Mn, are from rougher runs with fewer k-points, on the structure to which parallel spins first relaxed. With the two compared states relaxed and with the full k-points, the best other state of short period (spins opposed in none of the pairs at 3.81 Å, all at 4.29 Å and all at 6.31 Å) lies 5.1 meV per Mn higher. An order that turns over less often, as with two layers up and two down, or unevenly, as with one spin in four, lies closer to parallel spins, at +4.7 meV per Mn with the full k-points, but isn't counted as the best other state. The list leaves out further states, from +9.6 up.", "Parallel spins gain 76 meV per Mn by a distortion that changes the crystal's symmetry, to which an opposed order led.", "Another order, which lay 2.4 meV per Mn above parallel spins in the rougher runs, has no final run on this state's structure. So their lead may be smaller.", "The electrons with a U may settle in several states, and this is the lowest that a search found in this cell."]}}